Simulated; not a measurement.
{"formula": "CsPbCrF6", "space_group": "Imma", "property": "band gap", "method": {"name": "HSE06, without phonons or spin–orbit coupling, but for the values that name the coupling", "program": "dft", "known_error": "In our tests on 44 magnetic insulators of 3d metals, HSE06 missed the measured gap, mostly an edge of absorption, by 0.7 eV on average, and was usually too wide."}, "notes": ["Excitations within a partly filled d shell can absorb light far below this gap.", "That is with the moments along c, and is only an estimate, since a magnet's band edges may be other states in the two methods.", "Coordinates of k are in the reciprocal axes of the conventional cell.", "The remaining notes are on the crystal's structure and ground state.", "r²SCAN+U can choose the wrong magnetic order, or give one to a crystal that really has none."], "structure": {"cell": {"a": 7.504, "b": 8.174, "c": 10.475}, "sites": [["Cs", "4e", 0, 0.25, 0.598], ["Pb", "4a", 0, 0, 0], ["Cr", "4c", 0.25, 0.25, 0.25], ["F", "4e", 0, 0.25, 0.2036], ["F", "4e", 0, 0.25, 0.8821], ["F", "16j", 0.2223, 0.0857, 0.3771]], "relaxed_in": "r²SCAN+U (U = 1 eV on Cr)", "starting_structure": "a calculated one from the Alexandria database"}, "values": {"band_gap_eV": 4.82, "gap_type": "indirect", "valence_top_at": "zone-boundary point k = (0.5, 0, 0.5)", "conduction_bottom_at": "zone-boundary point k = (0, 0, 1)", "least_direct_gap_eV": 5.0, "least_direct_gap_at": "Γ", "band_gap_with_spin_orbit_eV": 4.79, "sizes_of_the_largest_moments_within_atomic_spheres_μB": {"Cr": 2.42}}, "ground_state": {"method": "r²SCAN+U", "program": "dft", "energy_above_hull_meV_per_atom": 9, "band_gap_eV": 3.42, "band_gap_with_spin_orbit_eV": 3.39, "magnetic_order": "antiferromagnetic"}, "notes_on_the_results": {"notes": ["The gap with spin–orbit coupling is HSE06's, less the 0.03 eV that the coupling takes from the gap in r²SCAN+U on this structure."]}, "run_times": {"this_property": ["HSE06 single point with band energies (18 atoms, 16 k-points, bands at 3 k-points, spin-polarised): 21 s on 16 vCPUs (AMD EPYC)."]}}